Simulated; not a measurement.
{"material": "amorphous Hf₅₇Si₂₄Mg₁₉ oxide", "nominal_atomic_percent": {"Hf": 20.28, "Mg": 6.76, "O": 64.41, "Si": 8.54}, "how_its_cells_were_made": "The learned potential PET-MAD-S 1.6 cooled 6 melts of about 99 atoms (starting temperature 4100 to 4400 K) at 90 to 96 K/ps, with its pressure corrected to DFT's, to 45% of their starting temperature, and then to 300 K in a few ps. VASP, in r²SCAN+rVV10 without spin, then relaxed each glass's atoms and volume at 0 K. Springs kept the hot anions from pairing. So fast a quench leaves more disorder than a real glass has, and the composition may really crystallise or unmix.", "cell": "Number 3 of 6. One cell's values scatter about the glass's.", "atoms_in_the_cell": {"Hf": 20, "Mg": 7, "O": 63, "Si": 8}, "structure": {"method": "A learned potential's quench, last relaxed in r²SCAN+rVV10 by our DFT code.", "cubic_cell_side_angstrom": 10.59, "positions_angstrom": {"Hf": [[4.4, 4.64, 2.48], [6.23, 7.08, 4.26], [8.93, 8.19, 2.53], [6.74, 9.43, 7.37], [5.35, 9.52, 2.34], [10.47, 1.41, 9.83], [3.97, 4.04, 5.94], [0.79, 6.21, 1.9], [4.6, 0.04, 9.76], [4.75, 4.48, 9.35], [1.3, 9.6, 2.4], [8.91, 1.37, 2.09], [9.89, 6.91, 7.54], [4.22, 7.56, 8.12], [7.11, 2.18, 7.78], [7.78, 4.9, 1.79], [3.45, 7.62, 0.63], [1.09, 8.9, 9.55], [3.62, 1.55, 2.89], [5.95, 1.82, 4.79]], "Mg": [[6.68, 7.4, 10.23], [10.11, 3.66, 7.38], [6.03, 2.19, 0.93], [8.3, 4.45, 9.46], [0.97, 2.79, 2.64], [6.69, 5.66, 7.38], [4.19, 9.23, 5.1]], "O": [[10.07, 5.35, 5.58], [8.26, 0.37, 7.8], [3.0, 1.3, 9.53], [6.0, 8.45, 5.76], [8.86, 0.52, 10.58], [0.75, 4.71, 3.32], [10.1, 2.07, 3.74], [4.52, 5.23, 4.44], [7.84, 2.96, 1.25], [5.08, 3.94, 0.62], [7.49, 5.69, 0.01], [4.57, 0.75, 1.19], [3.25, 7.98, 6.39], [9.0, 2.72, 8.88], [6.28, 0.69, 6.46], [2.99, 6.02, 1.78], [4.89, 0.17, 3.95], [9.73, 10.09, 2.46], [7.16, 5.62, 5.55], [2.58, 4.1, 9.59], [2.87, 3.31, 2.39], [3.78, 3.06, 7.8], [8.48, 4.36, 3.65], [1.78, 0.91, 2.86], [1.37, 7.94, 0.8], [4.71, 6.42, 9.96], [0.6, 5.24, 0.15], [0.31, 7.88, 3.02], [4.55, 5.58, 7.42], [2.33, 6.75, 9.25], [1.0, 2.46, 8.34], [0.61, 5.24, 8.05], [9.34, 6.27, 1.82], [7.03, 0.21, 1.5], [6.31, 7.49, 8.22], [8.18, 8.53, 0.61], [0.86, 10.38, 0.23], [10.18, 7.65, 9.27], [0.13, 10.32, 8.28], [3.9, 2.32, 4.87], [1.75, 6.55, 4.78], [3.22, 9.25, 1.89], [1.88, 4.11, 5.73], [2.11, 9.21, 4.48], [4.78, 9.62, 7.93], [8.78, 8.69, 7.06], [10.5, 2.26, 1.04], [4.63, 8.02, 3.54], [5.99, 3.22, 6.21], [6.73, 9.8, 9.53], [6.18, 5.82, 2.51], [5.86, 1.62, 9.34], [5.27, 8.62, 0.54], [6.54, 4.05, 8.61], [9.83, 0.23, 5.69], [5.5, 2.75, 2.91], [7.02, 8.61, 3.08], [8.5, 7.02, 4.21], [8.85, 2.63, 6.18], [3.16, 8.97, 9.57], [8.62, 5.43, 7.81], [0.69, 8.07, 6.62], [7.84, 1.27, 4.06]], "Si": [[8.58, 5.48, 4.77], [1.47, 5.37, 9.41], [9.19, 1.59, 4.99], [7.7, 10.02, 0.2], [2.55, 2.61, 8.74], [1.86, 8.0, 5.51], [1.01, 5.13, 4.87], [9.53, 10.17, 7.16]]}}, "density": {"method": "The volume that VASP's r²SCAN+rVV10 gave after the learned potential's quench.", "known_error": "It was 4% from the measured density (root mean square) in 45 oxide glasses and dense films.", "g_per_cm3": 6.95}, "thermal_conductivity": {"method": "Calculated by the harmonic theory of Allen and Feldman, in r²SCAN+rVV10 without spin, by our plane-wave PAW DFT code. That relaxed the cell's atoms again at its volume, to 0.003 eV/Å, and found its force constants by perturbation theory, at 500 eV and Γ. They were interpolated to 4×4×4 wavevectors, with the long-ranged forces of the Born charges. A mode's diffusivity sums its couplings to the others by the heat flux, and we gave that sum's delta function a Gaussian's standard deviation of 1.3 meV, which is four spacings of the lower half of the modes. The modes have Bose–Einstein statistics, and the structure is frozen at every temperature. Anharmonicity, the long free paths of sound waves, any electrons' heat and a film's interfaces are left out.", "known_error": "It usually reads low, and it failed its check on films. For about 55 bulk oxide glasses at room temperature, it gave a median 0.8 of the measured value, and 0.65 to 1.1 for eight in ten. About a quarter of those were measured as diffusivities, which we multiplied by our own heat capacities. For 19 oxide and nitride films the median was 0.8 too, but that range was 0.5 to 1.6, and it predicted the changes between one laboratory's films no better than assuming none. In–Zn and In–Ga–Zn oxides read 0.45 to 0.75, and no oxide of Hf or Zr could be checked. Other temperatures are nearly unchecked, and the cold values can be much lower still, as Si₃N₄'s was at 100 K.", "at_300_k_w_per_m_k": 0.765, "along_x_y_and_z_at_300_k_w_per_m_k": [0.733, 0.797, 0.764], "by_temperature_w_per_m_k": {"100 K": 0.342, "150 K": 0.495, "200 K": 0.614, "250 K": 0.701, "300 K": 0.765, "400 K": 0.846, "500 K": 0.892, "600 K": 0.92}}, "dielectric_response": {"method": "Perturbation theory in r²SCAN+rVV10 by our DFT code, on a shifted 2×2×2 mesh, with the ions' part from the harmonic modes at Γ. One soft mode can dominate that part in a cell.", "known_error": "These weren't themselves checked against measurements. In 356 oxide cells both constants were a median 2% above those of a method in VASP, whose static constant erred by about 25% against measured oxides. That one was 1.6 to 1.8 times too high for five of nine films with much La or Zr, and only 0.4 to 0.6 of the four highest measured constants, those of Nb₂O₅, SrTa₂O₆, LaLuO₃ and a bismuth borate.", "electronic_dielectric_constant": 3.64, "static_dielectric_constant": 14.2, "mean_born_charges_e": {"Hf": 4.83, "Mg": 2.17, "O": -2.21, "Si": 3.4}}, "run_times": ["r²SCAN+rVV10 relaxation, perturbation theory with a field and Allen–Feldman sums in our DFT code (98 atoms): 577 s on 16 vCPUs (AMD EPYC)."]}